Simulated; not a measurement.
{"material": "Cmcm BaPd(010) on P4₂/mnm RuO₂(110)", "family": "joints between two conductors", "design": {"substrate": "RuO2", "film": "BaPd", "fit": 1}, "method": "One abrupt interface between two stoichiometric slabs in vacuum, at 0 K, with the film strained to the substrate. Indices are on the axes of each space group's standard setting. Each crystal was relaxed beforehand in r²SCAN+rVV10 in VASP. The learned potential PET-MAD ranked its faces and endings, and with D3 chose the arrangement, and but for magnetic metals and some other magnets set the film's thinning and inner displacements and each slab's far face, which DFT holds as they are. r²SCAN+rVV10 in our DFT code (PAW, 480 eV, dipole correction) relaxed up to 6 Å on each side of the interface, and the same atoms of each slab alone, for up to three pairs of endings. The values are those of the pair with the highest work of separation less the cost of its two cuts, which is the potential's less what the bare slabs gain in DFT.", "check_against_measurements": {"summary": "The works were compared with published values for 30 pairs. The 6 pairs of solid elements, whose values rest on estimated surface energies, were 0.27 J/m² off (root mean square), but the 24 of a metal on a carbide, nitride or boride, mostly measured as liquid drops and then raised by 28% (the median by which the solid metals' calculated surface energies exceed their liquids' measured surface tensions), were 1.3 J/m² too high on average, and their differences hardly beat predicting none (1.15 against 1.26 J/m²). The work functions of 41 faces, nearly all of elements, were 0.31 eV off, and 0.11 eV too low on average. Works between other compounds, and the distance, are unchecked. About a fifth of the library was added after this comparison: most of its magnets, ordered alloys and semimetals, every crystal of over 24 atoms, and those with Pr, Nd or a noble gas.", "properties": {"work of separation": {"bar": "missed, with an error in a change of 1.18 J/m², against a bar of 0.45 and 1.44 for predicting no change", "least_change_taken_as_resolved": "1.45 J/m²"}, "contact potential": {"bar": "missed, with an error in a change of 0.41 eV, against a bar of 0.30 and 0.82 for predicting no change", "least_change_taken_as_resolved": "0.45 eV"}}}, "warnings": ["Nothing tests how far the two crystals would react in time, or whether this interface could be grown. Other faces, endings or oxygen contents can give very different values."], "substrate": {"formula": "RuO2", "space_group": "P4_2/mnm", "lattice_lengths_A": [4.469, 4.469, 3.11], "face": "(110)", "cells_in_the_ending": 1, "outer_planes_before_relaxing": "O, Ru₂O₂ at 1.2 Å, O at 2.5 Å", "on_the_relaxed_bare_face": "each element's outermost atom lies at a depth of 0.0 Å for O and 1.1 Å for Ru", "bare_work_function_eV": 5.48}, "film": {"formula": "BaPd", "space_group": "Cmcm", "lattice_lengths_A": [4.395, 11.812, 4.611], "face": "(010)", "cells_in_the_ending": 1, "outer_planes_before_relaxing": "Ba, Pd at 0.8 Å, Pd at 2.5 Å", "on_the_relaxed_bare_face": "each element's outermost atom lies at a depth of 0.0 Å for Ba and 1.0 Å for Pd", "note": "The lattice lengths are the unstrained crystal's, and the bare levels the strained film's.", "bare_work_function_eV": 2.14}, "fit": "2 cells of BaPd(010) on 2 of RuO₂(110), with [101] along [001], in 39.3 Å² and 64 atoms; the film is strained by +1.0% and −4.0% in the plane and +2.5% along its normal", "values": {"work_of_separation_J_per_m2": 2.11, "shortest_distance_across_A": 2.56, "contact_potential_eV": -3.34}, "standard_errors": {}, "definitions": {"work_of_separation_J_per_m2": "The energy to part the interface into two relaxed slabs, with the film still strained.", "shortest_distance_across_A": "The shortest distance between an atom of the substrate and one of the film.", "contact_potential_eV": "The film's work function less the substrate's, on the bare faces that join."}, "search": ["the learned potential PET-MAD, with D3's dispersion, relaxed 32 placings, and has a work of separation of 2.23 J/m² for this one", "RuO₂ ends, before relaxing and in one cell of its face, in O, Ru₂O₂ at 1.2 Å, O at 2.5 Å", "BaPd ends, before relaxing and in one cell of its face, in Ba, Pd at 0.8 Å, Pd at 2.5 Å"], "other_endings": [], "bonding": "shortest distance across 2.56 Å (Ba–O, the film's atom first); contacts within 1.17 times their covalent radii and 0.7 Å of both atoms' shortest: Ba–O 15.3 per nm² at 2.56–2.81 Å, Ba–Ru 5.1 per nm² at 3.15 Å", "structure": {"cell_A": [[6.22, 0.0, 0.0], [0.0, 6.32, 0.0], [0.0, 0.0, 38.4]], "symbols": "O Ru Ru O O O O Ru Ru O O O O Ru Ru O O O O Ru Ru O O O O Ru Ru O O O O Ru Ru O O O O Ru Ru O O O O Ru Ru O O O Ba Pd Pd Ba Ba Pd Pd Ba Ba Pd Pd Ba Ba Pd Pd Ba", "substrate_atoms": 48, "positions_from_the_learned_potential_A": [[6.22, 0.0, 7.6], [0.0, 3.16, 8.86], [1.55, 0.0, 8.69], [1.56, 1.96, 8.72], [1.56, 4.36, 8.72], [0.0, 0.0, 9.98], [6.22, 3.16, 10.73], [0.0, 0.0, 11.92], [1.55, 3.16, 11.95], [1.56, 5.1, 11.93], [1.56, 1.22, 11.93], [0.0, 3.16, 13.17], [0.0, 0.0, 13.87], [6.22, 3.16, 15.12], [1.55, 0.0, 15.09], [1.56, 1.94, 15.12], [1.56, 4.38, 15.11], [0.0, 0.0, 16.29], [6.22, 3.16, 17.08], [6.22, 0.01, 18.17], [1.56, 3.13, 18.3], [1.56, 5.1, 18.37], [1.55, 1.2, 18.33], [0.0, 3.16, 19.62], [3.11, 0.0, 7.6], [3.11, 3.16, 8.86], [4.66, 0.0, 8.69], [4.67, 1.96, 8.72], [4.67, 4.36, 8.72], [3.11, 0.0, 9.98], [3.11, 3.16, 10.73], [3.11, 0.0, 11.92], [4.67, 3.16, 11.95], [4.67, 5.1, 11.93], [4.67, 1.22, 11.93], [3.11, 3.16, 13.17], [3.11, 0.0, 13.87], [3.11, 3.16, 15.12], [4.66, 6.32, 15.09], [4.67, 1.94, 15.11], [4.66, 4.38, 15.11], [3.11, 6.32, 16.29], [3.11, 3.16, 17.08], [3.11, 0.01, 18.17], [4.67, 3.21, 18.3], [4.67, 5.13, 18.33], [4.67, 1.23, 18.37], [3.11, 3.16, 19.63], [1.56, 1.58, 30.8], [4.67, 1.58, 29.83], [3.12, 3.16, 28.23], [3.11, 6.31, 27.4], [3.11, 3.15, 24.78], [3.11, 0.0, 24.08], [1.53, 1.54, 22.67], [1.55, 4.56, 21.1], [4.67, 4.73, 30.8], [1.56, 4.74, 29.83], [0.01, 6.32, 28.23], [0.0, 3.15, 27.4], [0.0, 6.31, 24.77], [0.0, 3.16, 24.08], [4.68, 4.77, 22.68], [4.67, 1.76, 21.1]], "relaxed_positions_A": [[6.22, 0.0, 7.6], [0.0, 3.16, 8.86], [1.55, 0.0, 8.69], [1.56, 1.96, 8.72], [1.56, 4.36, 8.72], [0.0, 0.0, 9.98], [6.22, 3.16, 10.73], [0.0, 0.0, 11.92], [1.55, 3.16, 11.95], [1.56, 5.1, 11.93], [1.56, 1.22, 11.93], [0.0, 3.16, 13.17], [0.0, 0.0, 13.87], [6.22, 3.16, 15.12], [1.56, 0.0, 15.09], [1.56, 1.93, 15.12], [1.56, 4.39, 15.11], [-0.0, -0.0, 16.3], [6.22, 3.16, 17.06], [6.22, 0.0, 18.18], [1.56, 3.12, 18.28], [1.55, 5.09, 18.33], [1.55, 1.21, 18.3], [-0.0, 3.16, 19.58], [3.11, 0.0, 7.6], [3.11, 3.16, 8.86], [4.66, 0.0, 8.69], [4.67, 1.96, 8.72], [4.67, 4.36, 8.72], [3.11, 0.0, 9.98], [3.11, 3.16, 10.73], [3.11, 0.0, 11.92], [4.67, 3.16, 11.95], [4.67, 5.1, 11.93], [4.67, 1.22, 11.93], [3.11, 3.16, 13.17], [3.11, 0.0, 13.87], [3.11, 3.16, 15.12], [4.67, 6.32, 15.09], [4.67, 1.93, 15.11], [4.66, 4.38, 15.12], [3.11, 6.32, 16.3], [3.11, 3.16, 17.05], [3.11, 0.0, 18.18], [4.66, 3.2, 18.28], [4.67, 5.11, 18.3], [4.67, 1.24, 18.33], [3.11, 3.16, 19.59], [1.56, 1.58, 30.82], [4.66, 1.58, 29.84], [3.11, 3.16, 28.25], [3.11, 6.32, 27.42], [3.11, 3.16, 24.77], [3.11, -0.0, 24.03], [1.54, 1.51, 22.59], [1.56, 4.54, 21.09], [4.67, 4.74, 30.82], [1.55, 4.74, 29.84], [0.0, 6.32, 28.25], [-0.0, 3.16, 27.42], [0.0, 6.32, 24.78], [0.0, 3.16, 23.99], [4.68, 4.8, 22.59], [4.66, 1.78, 21.09]], "largest_force_eV_per_A": 0.021}, "run_times": ["structure search with the learned potential PET-MAD and D3 (64 atoms): 174 s on 16 vCPUs (AMD EPYC).", "r²SCAN+rVV10 relaxation of a slab in our DFT code, 2 runs (48 to 64 atoms): 47 to 146 s each on 16 vCPUs (AMD EPYC).", "r²SCAN+rVV10 single point of a slab in our DFT code, 2 runs (48 to 64 atoms): 26 to 148 s each on 16 vCPUs (AMD EPYC).", "r²SCAN+rVV10 relaxation of a slab in our DFT code (16 atoms): 59 s on 16 vCPUs (AMD EPYC).", "r²SCAN+rVV10 single point of a slab in our DFT code (16 atoms): 61 s on 16 vCPUs (AMD EPYC)."]}